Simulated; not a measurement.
{"formula": "Ba2AlRuO6", "space_group": "Fm-3m", "property": "band gap and magnetic moments under pressure", "method": {"name": "r²SCAN, from cells of slightly less and more volume with the shape and atoms relaxed, at 0 K", "program": "dft", "known_error": "In our tests of r²SCAN on nine mostly stiff crystals without moments, the gap's dE/d ln V was on average 1.0 eV from the measured one and its dE/dP 7 meV per GPa, though a soft crystal's error per GPa can be many times that, and those tests say nothing of a magnet's slopes."}, "notes": ["The remaining notes are on the crystal's structure and ground state.", "r²SCAN can choose the wrong magnetic order, or give one to a crystal that really has none."], "caution": "The crystal's structure or ground state is in some doubt; see the notes after the results.", "structure": {"cell": {"a": 7.894}, "sites": [["Ba", "8c", 0.25, 0.25, 0.25], ["Al", "4a", 0, 0, 0], ["Ru", "4b", 0.5, 0.5, 0.5], ["O", "24e", 0.2485, 0, 0]], "relaxed_in": "r²SCAN", "starting_structure": "a calculated one from the Alexandria database"}, "values": {"gap_slope_with_pressure_meV_per_GPa": -9.0, "gap_slope_with_log_volume_eV": 1.57, "least_direct_gap_slope_with_log_volume_eV": 1.35, "log_moment_slope_with_log_volume": 0.19, "hydrostatic_bulk_modulus_GPa": 175}, "ground_state": {"method": "r²SCAN", "program": "dft", "energy_above_hull_meV_per_atom": 28, "band_gap_eV": 0.76, "magnetic_order": "antiferromagnetic"}, "notes_on_the_results": {"notes": ["With 2% less and more volume (steps of 0.02 in ln V), and the shape and atoms relaxed, in the same magnetic order, the pressure changes by +3.65 and −3.33 GPa, which is a bulk modulus of 175 GPa.", "The r²SCAN gap changes by −32 meV when squeezed and by +31 meV when stretched, so dE/d ln V is 1.57 eV and dE/dP is −9.0 meV per GPa.", "The least direct gap changes by −27 meV when squeezed and by +27 meV when stretched, so its dE/d ln V is 1.35 eV and its dE/dP is −7.7 meV per GPa.", "The integral of the spin density's size, which is 0.30 μB per atom, changes by −0.39% when squeezed and by +0.38% when stretched, so d ln m/d ln V is 0.19.", "The remaining notes are on the crystal's structure and ground state.", "The crystal lies 28 meV per atom above another structure of this formula, one from our own calculations in space group P-3m1.", "Without a U, the gap in r²SCAN of a compound with moments on an open d shell can be several times too narrow.", "The ground state leaves out spin–orbit coupling, which is strong on Ru, and can change or remove the moments, and with them the order and any gap."]}, "run_times": {"this_property": ["r²SCAN relaxation in a fixed cell, 5 runs (20 atoms, 150 k-points, spin-polarised): from 10 s (1 step) to 22 s (4 steps) on 16 vCPUs (AMD EPYC), summing to 75 s.", "r²SCAN single point with band energies, 3 runs (20 atoms, 150 k-points, bands at 28 k-points, spin-polarised): 13 to 18 s each on 16 vCPUs (AMD EPYC), summing to 47 s.", "Together these used 33 vCPU-minutes."]}}